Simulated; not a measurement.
{"material": "amorphous SiO₂/largely crystalline HfO₂ with an oxide layer of 75% Sr and 25% Ge", "family": "dipole layers between amorphous silica and largely crystalline hafnia", "design": {"dopant": "Ge", "codopant": "Sr", "share": 75}, "added_cations_1e14_per_cm2": {"Ge": 1.81, "Sr": 5.44}, "method": "Learned potentials made this structure. NEP89 quenched the two films, and PET-MAD relaxed them, and then, with every mass set to 25 u, melted the middle of the stack at 5000 K, held it at 3200 K for 4.5 ps, cooled it to 1400 K in 9 ps and then to 100 K, and relaxed it. r²SCAN at 500 eV (PAW, Γ point, dipole correction) then relaxed it for up to 12 steps, towards 0.12 eV/Å. Atoms tagged 0 stayed where the potentials put them, and those tagged 2 moved as one body. The undoped stacks' and crystalline oxides' values were calculated beforehand in the DFT code, with the same PAW files. A threshold shift is the vacuum step of a blank, which is the same stack with a layer of HfO₂, less this stack's.", "check_against_measurements": "This method missed its check: for six elements, differences between mean shifts were 0.32 V off, where 0.25 was allowed and predicting no change gives 0.44. That supports a large change's direction, and not its size. The other quantities are unchecked. No measured shift was compared for Ge. Measured with Sr alone, in other stacks: the most negative of five caps of unknown dose (Kirsch et al., Applied Physics Letters, 2008), whose shifts were 0.25 to 0.6 V in size (Sivasubramani et al., VLSI Symposium 2007).", "limits": "There is no silicon channel, gate metal or fixed charge, and the layer was put at the interface by hand. The potentials have no explicit long-range electrostatics. PET-MAD's energies favour large dipoles more than r²SCAN's do, so it probably exaggerates differences between layers. The slab's free faces can set its gap. The melt's height is fixed by an assumed volume for each oxide, which the added thickness mostly repeats.", "note": "This is one small glass. Its step scatters from glass to glass by 0.6 to 1.2 V, depending on the layer, so only the mean of many is a prediction. A state's shares are as the DFT code divides it among the atoms, and another division would give other shares.", "zero_of_the_shifts": "The blank only adds HfO₂ to HfO₂, which should shift nothing, yet its vacuum step lies 0.26 ± 0.05 V from that of the stack with no layer, for an unknown cause. So the zero of these shifts is unsure by about that much, and those from the blank were mostly more negative than the measured ones.", "threshold_shift_of_all_cells_V": {"mean": -0.923, "standard_error": 0.083, "cells": 128, "mean_from_the_stack_with_no_layer": -0.659}, "r2SCAN": {"vacuum_step_hafnia_less_silica_eV": -1.36, "slab_gap_eV": 4.091, "highest_filled_state_shares": {"Si": 0.03, "O": 0.95, "Hf": 0.0, "Sr": 0.01, "Ge": 0.0}, "lowest_empty_state_shares": {"Si": 0.0, "O": 0.4, "Hf": 0.59, "Sr": 0.0, "Ge": 0.0}, "threshold_shift_V": -0.506, "largest_force_left_eV_per_angstrom": 0.092, "dopants": {"Ge": {"effective_coordination_number": 3.91, "oxygen_bond_angstrom": 1.744, "share_of_its_oxygens_on_Si": 0.38, "share_of_its_oxygens_on_Hf": 0.5}, "Sr": {"effective_coordination_number": 5.49, "oxygen_bond_angstrom": 2.517, "share_of_its_oxygens_on_Si": 0.73, "share_of_its_oxygens_on_Hf": 0.27}}, "Si_O_Si_bridges": 42, "oxygens_on_one_Si": 12, "O_O_bonds": 0}, "structure_from_the_learned_potentials": {"cell_angstrom": [10.5, 10.5, 29.0], "elements": "Si O O O O Si O Si O O O O O O O O Si O O O O Si Si O Si Si Si Si O O O O O O O O O Si O O O Si Si O O O Si O Si Si Si Si O O Si O O O O O O O Si Si O O Si Si O Si O O O O O O O Hf O O O O O O Hf Hf Hf Hf Hf Hf Hf O O Hf Hf Hf Hf Hf Hf Hf Hf Hf Hf O O O O O Hf O O O Hf O O Hf O O O O O O O O O O O O O Hf O O Hf O O O O O Hf O O O O O O O O Sr O Sr Ge Sr O Sr O O Sr O Sr O O Ge", "tags": "000001100110010111111111100010001000000110111110011101001001010011111110221112121112121112222121111112212212211121221112221222122211222211122112111111111111111111", "positions_angstrom": [[9.438, 1.567, 7.283], [3.667, 6.087, 7.442], [10.252, 8.343, 5.662], [7.912, 2.169, 7.436], [0.241, 3.894, 8.564], [0.18, 5.721, 11.899], [3.941, 2.415, 10.818], [0.986, 3.529, 7.191], [6.335, 0.138, 7.197], [6.394, 6.295, 11.972], [6.539, 3.158, 11.266], [3.45, 8.221, 8.966], [4.907, 9.695, 5.306], [4.325, 2.478, 13.447], [9.073, 8.654, 8.162], [1.313, 5.46, 13.083], [2.899, 5.833, 12.908], [9.122, 10.119, 13.299], [1.014, 5.975, 10.452], [3.681, 9.953, 12.431], [1.756, 10.318, 9.47], [6.243, 7.228, 10.722], [0.111, 10.346, 12.816], [10.223, 3.211, 14.084], [10.398, 5.097, 9.597], [6.342, 1.71, 7.553], [2.511, 9.424, 8.376], [1.383, 8.343, 5.866], [1.165, 9.108, 12.68], [2.467, 2.821, 7.313], [5.47, 8.047, 7.246], [5.261, 2.635, 6.736], [0.038, 0.701, 11.33], [9.355, 0.16, 6.502], [1.267, 4.969, 6.517], [10.402, 2.577, 6.427], [9.43, 6.233, 8.902], [3.481, 10.419, 5.717], [10.253, 1.352, 8.677], [5.864, 0.666, 11.391], [5.45, 6.617, 9.428], [2.72, 5.62, 6.196], [3.424, 2.988, 12.25], [9.869, 4.433, 11.061], [5.867, 1.851, 9.075], [5.57, 8.631, 11.213], [1.161, 2.402, 14.038], [7.583, 8.795, 5.917], [6.082, 9.27, 6.382], [5.55, 2.085, 10.64], [5.34, 9.883, 12.212], [9.146, 7.811, 9.494], [2.229, 6.995, 5.432], [10.102, 9.025, 10.179], [9.071, 9.065, 6.573], [2.196, 9.582, 5.147], [0.903, 0.803, 13.896], [1.453, 8.596, 7.472], [3.56, 4.339, 5.529], [7.759, 7.752, 10.284], [3.37, 10.364, 7.358], [9.645, 6.748, 12.413], [4.518, 7.212, 8.255], [3.714, 2.834, 6.216], [8.989, 4.597, 15.906], [1.839, 2.781, 12.59], [2.717, 8.763, 12.947], [8.916, 3.144, 15.134], [1.967, 2.714, 15.375], [0.193, 0.061, 9.82], [3.627, 4.652, 12.105], [3.457, 1.497, 5.286], [0.261, 9.836, 21.826], [3.765, 2.062, 22.034], [0.316, 0.993, 18.198], [0.389, 3.522, 18.141], [3.524, 0.806, 17.99], [7.264, 0.59, 23.415], [5.54, 3.466, 20.217], [7.26, 9.835, 21.828], [5.573, 1.616, 16.269], [2.217, 5.897, 19.64], [1.997, 3.405, 20.193], [5.512, 6.996, 23.846], [7.223, 4.729, 19.628], [3.763, 0.588, 23.414], [9.036, 2.116, 18.376], [7.284, 10.104, 19.7], [1.857, 7.506, 18.479], [2.012, 8.427, 22.311], [9.013, 3.18, 22.33], [9.011, 4.554, 23.8], [2.014, 1.74, 23.85], [9.067, 7.481, 18.42], [5.512, 8.426, 22.31], [0.243, 10.126, 19.746], [2.01, 2.091, 18.553], [5.538, 2.037, 18.119], [5.601, 7.577, 18.321], [3.804, 4.588, 19.772], [3.74, 10.045, 19.678], [7.262, 5.846, 23.425], [3.762, 5.847, 23.425], [5.544, 8.674, 20.14], [9.012, 6.995, 23.846], [5.511, 9.801, 23.778], [6.931, 6.067, 14.754], [2.01, 4.554, 23.799], [5.513, 3.178, 22.331], [0.223, 6.202, 18.153], [7.707, 2.788, 14.166], [2.384, 6.833, 16.619], [0.262, 5.846, 23.424], [3.721, 8.473, 18.336], [3.76, 4.586, 21.846], [0.263, 0.59, 23.414], [9.017, 0.747, 19.969], [7.219, 3.372, 18.187], [3.75, 3.379, 18.186], [0.261, 4.588, 21.844], [5.512, 4.554, 23.799], [7.263, 4.588, 21.844], [1.957, 8.7, 20.185], [0.262, 2.065, 22.035], [9.015, 9.799, 23.779], [2.011, 6.996, 23.844], [5.345, 5.902, 19.408], [3.762, 7.31, 22.029], [0.261, 7.309, 22.027], [9.012, 8.425, 22.311], [8.905, 5.959, 19.828], [9.038, 3.456, 20.08], [2.014, 3.178, 22.331], [9.013, 1.738, 23.852], [7.262, 7.309, 22.028], [7.264, 2.064, 22.036], [2.038, 0.724, 20.053], [5.476, 0.67, 19.703], [0.224, 4.806, 19.679], [5.515, 1.739, 23.853], [2.013, 9.801, 23.779], [0.242, 8.744, 18.22], [9.016, 8.71, 20.145], [3.758, 9.835, 21.826], [8.986, 7.394, 16.307], [3.049, 8.662, 14.577], [9.124, 2.038, 16.275], [7.833, 7.869, 13.295], [7.287, 8.683, 18.204], [7.443, 0.404, 15.37], [3.651, 7.27, 15.51], [3.732, 0.847, 15.092], [5.132, 7.481, 16.342], [0.967, 4.937, 16.015], [3.594, 5.876, 14.398], [7.302, 6.096, 17.819], [8.648, 2.392, 11.902], [6.025, 9.759, 13.656], [5.959, 4.392, 13.346], [7.416, 0.851, 18.061], [3.039, 7.316, 12.282], [7.921, 6.028, 16.104]]}, "structure_after_r2SCAN": {"cell_angstrom": [10.5, 10.5, 29.0], "elements": "Si O O O O Si O Si O O O O O O O O Si O O O O Si Si O Si Si Si Si O O O O O O O O O Si O O O Si Si O O O Si O Si Si Si Si O O Si O O O O O O O Si Si O O Si Si O Si O O O O O O O Hf O O O O O O Hf Hf Hf Hf Hf Hf Hf O O Hf Hf Hf Hf Hf Hf Hf Hf Hf Hf O O O O O Hf O O O Hf O O Hf O O O O O O O O O O O O O Hf O O Hf O O O O O Hf O O O O O O O O Sr O Sr Ge Sr O Sr O O Sr O Sr O O Ge", "tags": "000001100110010111111111100010001000000110111110011101001001010011111110221112121112121112222121111112212212211121221112221222122211222211122112111111111111111111", "positions_angstrom": [[9.438, 1.567, 7.283], [3.667, 6.087, 7.442], [10.252, 8.343, 5.662], [7.912, 2.169, 7.436], [0.241, 3.894, 8.564], [0.312, 5.852, 11.79], [3.998, 2.472, 10.728], [0.986, 3.529, 7.191], [6.335, 0.138, 7.197], [6.342, 6.422, 11.975], [6.578, 3.302, 11.169], [3.45, 8.221, 8.966], [4.907, 9.695, 5.306], [4.374, 2.627, 13.338], [9.073, 8.654, 8.162], [1.444, 5.629, 12.98], [3.035, 5.976, 12.724], [9.204, 10.202, 13.283], [1.125, 6.012, 10.318], [3.752, 10.099, 12.299], [1.767, 10.325, 9.468], [6.238, 7.302, 10.686], [0.181, 10.442, 12.774], [10.378, 3.369, 13.928], [10.447, 5.134, 9.556], [6.342, 1.71, 7.553], [2.511, 9.424, 8.376], [1.383, 8.343, 5.866], [1.242, 9.22, 12.6], [2.467, 2.821, 7.313], [5.47, 8.047, 7.246], [5.261, 2.635, 6.736], [0.071, 0.77, 11.292], [9.355, 0.16, 6.502], [1.267, 4.969, 6.517], [10.402, 2.577, 6.427], [9.43, 6.233, 8.902], [3.481, 10.419, 5.717], [10.253, 1.352, 8.677], [5.989, 0.806, 11.417], [5.45, 6.627, 9.427], [2.72, 5.62, 6.196], [3.484, 3.112, 12.124], [9.965, 4.537, 11.058], [5.908, 1.84, 9.069], [5.623, 8.765, 11.09], [1.279, 2.508, 13.926], [7.583, 8.795, 5.917], [6.082, 9.27, 6.382], [5.609, 2.178, 10.608], [5.41, 9.984, 12.134], [9.168, 7.82, 9.499], [2.229, 6.995, 5.432], [10.095, 9.068, 10.172], [9.071, 9.065, 6.573], [2.196, 9.582, 5.147], [0.987, 0.915, 13.822], [1.453, 8.596, 7.472], [3.56, 4.339, 5.529], [7.769, 7.759, 10.262], [3.37, 10.364, 7.358], [9.789, 6.943, 12.188], [4.518, 7.212, 8.255], [3.714, 2.834, 6.216], [9.163, 4.747, 15.722], [1.912, 2.887, 12.464], [2.8, 8.896, 12.808], [9.062, 3.302, 14.944], [2.094, 2.82, 15.262], [0.206, 0.083, 9.805], [3.685, 4.762, 11.912], [3.457, 1.497, 5.286], [0.458, 10.056, 21.539], [3.963, 2.283, 21.747], [0.505, 1.204, 17.931], [0.578, 3.739, 17.871], [3.716, 1.016, 17.696], [7.461, 0.81, 23.128], [5.731, 3.679, 19.93], [7.457, 10.056, 21.541], [5.76, 1.822, 16.013], [2.412, 6.115, 19.38], [2.196, 3.614, 19.903], [5.709, 7.217, 23.559], [7.414, 4.938, 19.353], [3.961, 0.809, 23.126], [9.221, 2.317, 18.132], [7.473, 10.304, 19.419], [2.066, 7.712, 18.214], [2.21, 8.648, 22.024], [9.21, 3.401, 22.043], [9.208, 4.775, 23.512], [2.211, 1.96, 23.563], [9.278, 7.69, 18.138], [5.71, 8.647, 22.023], [0.444, 10.336, 19.457], [2.197, 2.309, 18.248], [5.724, 2.258, 17.852], [5.802, 7.786, 18.055], [3.995, 4.801, 19.49], [3.93, 10.267, 19.389], [7.459, 6.067, 23.138], [3.959, 6.067, 23.137], [5.746, 8.888, 19.856], [9.209, 7.216, 23.558], [5.708, 10.021, 23.49], [7.076, 6.165, 14.578], [2.208, 4.775, 23.512], [5.711, 3.399, 22.044], [0.43, 6.419, 17.885], [7.857, 2.941, 13.976], [2.653, 6.916, 16.428], [0.459, 6.066, 23.136], [3.92, 8.698, 18.045], [3.958, 4.807, 21.558], [0.46, 0.81, 23.126], [9.21, 0.952, 19.703], [7.412, 3.591, 17.909], [3.947, 3.607, 17.893], [0.459, 4.808, 21.557], [5.709, 4.775, 23.512], [7.46, 4.809, 21.557], [2.156, 8.916, 19.902], [0.46, 2.285, 21.748], [9.212, 10.02, 23.491], [2.208, 7.216, 23.557], [5.521, 6.119, 19.138], [3.96, 7.531, 21.742], [0.459, 7.53, 21.74], [9.21, 8.646, 22.024], [9.105, 6.174, 19.548], [9.23, 3.672, 19.807], [2.212, 3.399, 22.043], [9.211, 1.959, 23.565], [7.459, 7.53, 21.74], [7.462, 2.285, 21.749], [2.238, 0.944, 19.757], [5.658, 0.882, 19.43], [0.425, 5.023, 19.403], [5.713, 1.96, 23.566], [2.211, 10.022, 23.492], [0.45, 8.953, 17.932], [9.215, 8.92, 19.857], [3.955, 10.055, 21.538], [9.162, 7.552, 16.032], [3.169, 8.776, 14.421], [9.283, 2.179, 16.056], [7.927, 7.976, 13.15], [7.484, 8.896, 17.907], [7.608, 0.516, 15.197], [3.872, 7.402, 15.291], [3.876, 0.945, 14.978], [5.361, 7.679, 16.076], [1.148, 5.105, 15.789], [3.792, 6.009, 14.181], [7.481, 6.297, 17.591], [8.704, 2.504, 11.729], [6.07, 9.806, 13.583], [6.016, 4.469, 13.298], [7.592, 1.064, 17.812], [3.129, 7.465, 12.109], [8.101, 6.172, 15.895]]}, "run_times": ["melt and quench of 2 cells with the learned potential PET-MAD, 64 runs (162 atoms): 2,434 to 6,188 s each on 4 vCPUs (AMD EPYC, Intel Xeon).", "r²SCAN relaxation, 128 runs (162 atoms): 106 to 1,242 s each on 16 vCPUs (AMD EPYC, Intel Xeon).", "HSE06 single point, 4 runs (162 atoms): 413 to 866 s each on 16 vCPUs (AMD EPYC, Intel Xeon)."]}